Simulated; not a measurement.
{"material": "amorphous Ta₅₆W₂₅Ge₁₉ oxide", "family": "optical oxide films and glasses", "design": {"base": "Ta", "second": "Ge", "second_percent": 19, "third": "W", "third_percent": 25, "fourth": null, "fourth_percent": 0}, "nominal_atomic_percent": {"Ge": 5.38, "O": 71.67, "Ta": 15.86, "W": 7.08}, "method": "One cell of this glass, which learned potentials quenched from the melt and DFT then relaxed. One cell's values scatter about the glass's. Springs kept the hot anions from pairing. So fast a quench leaves more disorder than a real glass has, and the composition may really crystallise or unmix. VASP then calculated the cells in r²SCAN+rVV10 at one k-point, without spin. A learned potential proposes how the ions follow a strain or a field, and directions in which it slides are pinned. That can leave one cell's modulus a fifth too high. The moduli are Voigt's averages, an upper bound. Neighbours are counted within 1.32 times the cation's usual distance to its three nearest anions, and their means are over the cations. The mean bond length averages each kind of bond's median. The formation energy is from the elements' crystals and molecules, with no correction. The electrons' responses are plain r²SCAN's. The spectrum is of independent electrons on a finer mesh, with the empty bands raised by HSE06's shift. Tauc's line is fitted where α is 30,000 to 200,000 per cm, and no gap is given where it ends well below the cells' lowest transitions. The index is at 633 nm, from ε∞ in a finite field, with that spectrum's dispersion.", "check_against_measurements": {"summary": "Against measurements on dense films and bulk glasses of oxides and oxynitrides, this method's mean error, and its root-mean-square error in a change, were: density 1% low and 5% (45 cases); Young's modulus 18% low and 21% (29 cases); index 1% high and 3% (34 cases); dielectric constant κ 3% low and 37% (76 cases); Tauc gap 13% low and 23% (31 cases, and 1 with no value). Over amorphous materials of all sorts, they were 1% high and 2% for 50 bond lengths, and 1% high and 13% for 53 coordination numbers. No formation energy or thermal conductivity was compared.", "properties": {"density": {"bar": "met", "least_change_taken_as_resolved": "12%"}, "Young's modulus": {"bar": "missed, with an error in a change of 21% (23% among films), against a bar of 11% and 64% for predicting no change", "least_change_taken_as_resolved": "26%"}, "refractive index": {"bar": "missed, with an error in a change of 4.1% among films, against a bar of 3.5% and 19% for predicting no change", "least_change_taken_as_resolved": "7%"}, "dielectric constant κ": {"bar": "missed, with an error in a change of 37% (45% among films), against a bar of 15% and 90% for predicting no change", "least_change_taken_as_resolved": "57%"}, "Tauc gap": {"bar": "missed, with an error in a change of 23%, against a bar of 9% and 39% for predicting no change", "least_change_taken_as_resolved": "26%"}, "mean bond length": {"bar": "missed, with an error in a change of 2.7% among films, against a bar of 2% and 22% for predicting no change", "least_change_taken_as_resolved": "4%"}, "mean coordination number": {"bar": "missed, with an error in a change of 13% (15% among films), against a bar of 10% and 69% for predicting no change", "least_change_taken_as_resolved": "17%"}}}, "atoms_in_the_cell": {"Ge": 5, "O": 71, "Ta": 16, "W": 7}, "density_g_per_cm3": 6.222, "youngs_modulus_gpa": 54.719, "mean_coordination": 5.214, "mean_bond_length_angstrom": 1.896, "formation_energy_ev_per_atom": -2.576, "static_dielectric_constant": 12.737, "refractive_index": 1.94, "tauc_gap_ev": 4.488, "bulk_modulus_gpa": 38.312, "shear_modulus_gpa": 21.68, "electronic_dielectric_constant": 3.605, "hse06_gap_between_levels_at_gamma_ev": 4.454, "failures": [], "structure_from_the_learned_potential": {"cubic_cell_side_angstrom": 11.643, "positions_angstrom": {"Ge": [[7.048, 7.857, 4.626], [1.812, 11.554, 6.915], [4.485, 10.617, 7.535], [4.179, 11.28, 4.505], [0.436, 5.706, 10.702]], "O": [[8.29, 2.128, 1.352], [1.302, 10.012, 7.662], [2.784, 2.429, 0.937], [10.746, 5.375, 5.915], [2.95, 7.87, 5.137], [3.554, 1.046, 3.48], [4.017, 8.923, 7.504], [0.092, 0.196, 6.239], [10.175, 8.781, 9.222], [1.173, 4.704, 7.859], [8.636, 0.115, 3.5], [5.668, 2.303, 1.623], [1.752, 6.334, 0.461], [8.513, 4.71, 10.719], [8.572, 7.085, 5.028], [0.786, 4.65, 2.031], [9.861, 11.612, 0.133], [9.42, 1.923, 6.315], [8.586, 3.559, 8.106], [6.033, 3.98, 3.556], [11.444, 11.011, 9.466], [4.151, 11.613, 0.931], [7.303, 9.508, 4.287], [11.533, 8.264, 1.299], [1.383, 7.079, 3.074], [6.949, 6.527, 9.017], [0.605, 6.93, 9.457], [8.586, 11.386, 9.422], [8.318, 7.423, 10.869], [2.639, 11.162, 5.408], [1.271, 9.161, 10.614], [5.816, 0.044, 3.605], [3.447, 4.431, 2.643], [3.43, 7.447, 10.159], [5.789, 10.77, 8.704], [9.491, 6.527, 7.969], [7.09, 1.263, 7.81], [10.403, 6.23, 3.155], [7.984, 2.17, 10.259], [1.448, 4.214, 10.717], [4.354, 5.697, 5.209], [10.897, 5.935, 0.347], [5.904, 3.666, 7.202], [4.096, 6.055, 7.832], [11.122, 2.693, 8.269], [7.12, 1.614, 5.191], [10.846, 4.922, 9.504], [5.256, 11.057, 5.983], [3.255, 0.055, 8.021], [4.007, 6.975, 2.456], [0.274, 7.696, 7.284], [0.828, 11.328, 0.594], [6.372, 6.744, 3.481], [6.988, 11.594, 0.129], [5.612, 7.124, 0.044], [3.45, 3.323, 8.819], [10.48, 2.231, 10.798], [3.875, 5.192, 0.189], [3.024, 8.644, 0.99], [1.584, 1.8, 7.326], [1.65, 9.703, 2.754], [7.719, 9.163, 8.05], [4.197, 9.717, 3.668], [8.134, 11.07, 6.334], [8.079, 4.371, 5.65], [0.097, 2.919, 5.242], [5.765, 4.586, 10.082], [6.874, 4.925, 1.032], [5.961, 7.752, 6.016], [1.317, 1.664, 10.105], [8.735, 4.281, 3.167]], "Ta": [[2.928, 8.4, 3.27], [7.068, 5.959, 10.862], [1.534, 3.049, 8.818], [8.525, 7.765, 8.979], [9.497, 3.479, 9.699], [11.544, 0.56, 10.809], [1.227, 9.497, 0.86], [7.574, 2.756, 6.629], [7.295, 3.582, 2.171], [9.304, 5.403, 4.709], [4.207, 7.378, 6.457], [0.37, 9.001, 8.928], [11.351, 6.001, 7.695], [2.4, 4.328, 1.064], [4.878, 4.472, 8.497], [4.878, 5.485, 3.501]], "W": [[8.338, 0.955, 11.556], [11.205, 1.923, 6.516], [7.505, 11.121, 8.094], [3.788, 7.075, 0.126], [7.363, 11.426, 4.563], [0.074, 6.438, 1.992], [4.108, 1.432, 1.786]]}}, "structure_relaxed_by_dft": {"cubic_cell_side_angstrom": 11.488, "positions_angstrom": {"Ge": [[6.939, 7.748, 4.551], [1.821, 11.447, 6.857], [4.448, 10.518, 7.518], [4.202, 11.124, 4.463], [0.444, 5.726, 10.513]], "O": [[8.22, 1.998, 1.356], [1.361, 9.855, 7.574], [2.66, 2.351, 0.862], [10.627, 5.234, 5.776], [2.727, 7.772, 5.163], [3.49, 0.985, 3.383], [3.977, 8.838, 7.466], [0.098, 0.21, 6.199], [9.884, 8.601, 9.031], [1.182, 4.697, 7.681], [8.638, 0.102, 3.391], [5.576, 2.237, 1.52], [1.669, 6.322, 0.454], [8.474, 4.57, 10.691], [8.485, 7.063, 5.005], [0.656, 4.6, 1.944], [9.856, 11.365, 0.111], [9.344, 2.052, 6.122], [8.475, 3.532, 8.014], [5.907, 3.789, 3.598], [11.263, 10.906, 9.238], [4.08, 11.389, 0.822], [7.223, 9.38, 4.135], [11.271, 8.251, 1.353], [1.265, 6.961, 3.07], [6.623, 6.136, 8.873], [0.668, 6.906, 9.226], [8.539, 11.111, 9.246], [8.054, 7.266, 10.618], [2.674, 11.025, 5.379], [1.102, 9.053, 10.518], [5.775, 0.051, 3.527], [3.368, 4.302, 2.591], [3.41, 7.471, 10.066], [5.736, 10.68, 8.708], [9.222, 6.345, 7.726], [7.039, 1.233, 7.669], [10.054, 6.2, 3.015], [8.007, 2.032, 10.079], [1.395, 4.188, 10.522], [4.251, 5.629, 5.143], [10.687, 5.976, 0.254], [5.832, 3.652, 7.147], [4.007, 6.04, 7.806], [11.004, 2.697, 8.158], [7.08, 1.608, 5.061], [10.668, 4.974, 9.327], [5.272, 10.935, 5.971], [3.226, 0.125, 8.006], [3.901, 6.859, 2.459], [0.08, 7.68, 7.104], [0.975, 11.304, 0.608], [6.331, 6.569, 3.422], [6.968, 11.286, 0.13], [5.548, 6.982, 0.137], [3.545, 3.521, 8.75], [10.486, 2.225, 10.728], [3.741, 5.14, 0.147], [2.941, 8.592, 1.045], [1.661, 1.865, 7.151], [1.557, 9.612, 2.821], [7.441, 8.955, 7.832], [4.178, 9.516, 3.701], [8.131, 10.899, 6.198], [7.842, 4.449, 5.611], [0.255, 2.906, 5.088], [5.741, 4.282, 10.236], [6.819, 4.851, 1.206], [5.832, 7.669, 5.91], [1.451, 1.634, 9.868], [8.662, 4.041, 3.23]], "Ta": [[2.809, 8.287, 3.308], [6.947, 5.694, 10.865], [1.716, 3.112, 8.65], [8.284, 7.574, 8.757], [9.454, 3.396, 9.569], [0.043, 0.589, 10.614], [1.177, 9.441, 0.898], [7.479, 2.767, 6.511], [7.202, 3.39, 2.244], [9.152, 5.35, 4.642], [4.078, 7.293, 6.405], [0.271, 8.928, 8.77], [11.149, 5.941, 7.542], [2.287, 4.242, 1.034], [5.107, 4.643, 8.506], [4.804, 5.346, 3.458]], "W": [[8.311, 0.826, 11.412], [11.123, 1.975, 6.38], [7.413, 10.938, 7.947], [3.728, 7.022, 0.186], [7.359, 11.262, 4.458], [11.446, 6.417, 1.935], [4.012, 1.367, 1.684]]}}, "run_times": ["melt and quench on the learned potential PET-MAD-S 1.6, 5 runs (99 to 102 atoms): 8,403 to 9,998 s each on 4 vCPUs (AMD EPYC).", "r²SCAN+rVV10 relaxation in VASP, 6 runs (99 to 102 atoms): 1,021 to 2,300 s each on 16 vCPUs (AMD EPYC).", "r²SCAN response to a field in VASP, 4 runs (99 to 102 atoms): 1,835 to 3,441 s each on 16 vCPUs (AMD EPYC, Intel Xeon).", "r²SCAN response to a field in VASP (again, by damped steps, as the Born charges had missed their sum rule) (99 atoms): 3,712 s on 16 vCPUs (AMD EPYC).", "r²SCAN+rVV10 force constants in VASP, 4 runs (99 to 102 atoms): 990 to 2,178 s each on 16 vCPUs (AMD EPYC, Intel Xeon).", "r²SCAN+rVV10 elastic constants in VASP, 6 runs (99 to 102 atoms): 1,850 to 2,971 s each on 16 vCPUs (AMD EPYC, Intel Xeon).", "HSE06 levels in VASP, 4 runs (99 to 102 atoms): 223 to 545 s each on 16 vCPUs (AMD EPYC, Intel Xeon).", "r²SCAN optical spectrum in VASP, 4 runs (99 to 102 atoms): 532 to 1,322 s each on 16 vCPUs (AMD EPYC, Intel Xeon).", "melt and quench on the learned potential PET-MAD-S 1.6 (with VASP's single points, to correct its pressure) (102 atoms): 10,671 s on 4 vCPUs (AMD EPYC)."]}